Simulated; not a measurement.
{"formula": "CaBiTi(PO4)3", "space_group": "R3c", "property": "band gap under pressure", "method": {"name": "r²SCAN, from cells of slightly less and more volume with the shape and atoms relaxed, at 0 K", "program": "dft", "known_error": "In our tests of r²SCAN on nine mostly stiff crystals without moments, the gap's dE/d ln V was on average 1.0 eV from the measured one and its dE/dP 7 meV per GPa, though a soft crystal's error per GPa can be many times that."}, "notes": ["The slopes leave out spin–orbit coupling, which can change them.", "The remaining notes are on the crystal's structure and ground state.", "The gap in r²SCAN is typically 20 to 30% too narrow, by our tests."], "caution": "The crystal's structure or ground state is in some doubt; see the notes after the results.", "values": {"gap_slope_with_pressure_meV_per_GPa": 47.4, "gap_slope_with_log_volume_eV": -4.57, "least_direct_gap_slope_with_log_volume_eV": -4.45, "hydrostatic_bulk_modulus_GPa": 96.4}, "structure": {"cell": {"a": 8.903, "c": 20.926}, "sites": [["Ca", "6a", 0, 0, 0.0086], ["Bi", "6a", 0, 0, 0.1725], ["Ti", "6a", 0, 0, 0.3504], ["P", "18b", 0.0192, 0.35, 0.4172], ["O", "18b", 0.0164, 0.1748, 0.4206], ["O", "18b", 0.0696, 0.4209, 0.3504], ["O", "18b", 0.1543, 0.4938, 0.7612], ["O", "18b", 0.1549, 0.4757, 0.4685]], "relaxed_in": "r²SCAN", "starting_structure": "a calculated one from the Materials Project"}, "ground_state": {"method": "r²SCAN", "program": "dft", "energy_above_hull_meV_per_atom": 93, "band_gap_eV": 1.85, "band_gap_with_spin_orbit_eV": 1.83, "magnetic_order": "none"}, "notes_on_the_results": {"notes": ["With 2% less and more volume (steps of 0.02 in ln V), and the shape and atoms relaxed, the pressure changes by +2.06 and −1.80 GPa, which is a bulk modulus of 96.4 GPa. Each 1% of volume changes a by 0.25% and c by 0.50%.", "The r²SCAN gap changes by +93 meV when squeezed and by −90 meV when stretched, so dE/d ln V is −4.57 eV and dE/dP is 47.4 meV per GPa.", "The least direct gap changes by +93 meV when squeezed and by −85 meV when stretched, so its dE/d ln V is −4.45 eV and its dE/dP is 46.1 meV per GPa.", "The remaining notes are on the crystal's structure and ground state.", "The crystal's relaxation moved far from the starting structure."]}, "run_times": {"this_property": ["r²SCAN relaxation in a fixed cell, 5 runs (36 atoms, 108 k-points): from 2.0 min (4 steps) to 3.5 min (8 steps) on 16 vCPUs, summing to 14 min.", "r²SCAN single point with band energies, 3 runs (36 atoms, 3×3×3 k-mesh): from 39 s to 42 s (both of those: bands at 24 k-points) on 16 vCPUs (AMD EPYC), summing to 2.0 min.", "Together these used 4.1 vCPU-hours."]}}